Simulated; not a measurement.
{"formula": "Ti3Cu2In3", "space_group": "P-62m", "property": "magnetic moments under pressure", "method": {"name": "r²SCAN, from cells of slightly less and more volume with the shape and atoms relaxed, at 0 K", "program": "dft", "known_error": "In our tests of r²SCAN on three strongly magnetic metals, the net moment's fall with pressure was within 12% of the measured one in two of them, but three times too small in YFe₂, and in 29 crystals whose d ln m/d ln V was 1 or more, another meta-GGA found no magnetic order in half, and typically differed by a factor of two in the rest."}, "notes": ["The remaining notes are on the crystal's structure and ground state.", "r²SCAN can give a metal moments that are too large, or that the real one lacks, and can choose the wrong order."], "caution": "The crystal's structure or ground state is in some doubt; see the notes after the results.", "structure": {"cell": {"a": 7.172, "c": 3.096}, "sites": [["Ti", "3f", 0.4107, 0, 0], ["Cu", "2d", "1/3", "2/3", 0.5], ["In", "3g", 0.7574, 0, 0.5]], "relaxed_in": "r²SCAN", "starting_structure": "a calculated one from the Alexandria database"}, "values": {"log_moment_slope_with_log_volume": 6.87, "hydrostatic_bulk_modulus_GPa": 108}, "ground_state": {"method": "r²SCAN", "program": "dft", "energy_above_hull_meV_per_atom": 42, "magnetic_order": "ferrimagnetic", "kind_of_order_is_decided_in_this_method": false}, "notes_on_the_results": {"notes": ["With 2% less and more volume (steps of 0.02 in ln V), and the shape and atoms relaxed, in the same magnetic order, the pressure changes by +2.26 and −2.07 GPa, which is a bulk modulus of 108 GPa. Each 1% of volume changes a by 0.29% and c by 0.43%.", "The integral of the spin density's size, which is 0.24 μB per atom, changes by −15.37% when squeezed and by +12.12% when stretched, so d ln m/d ln V is 6.87. The net moment changes by −0.228 and +0.179 μB per formula unit.", "The remaining notes are on the crystal's structure and ground state.", "The magnetic order is undecided, since the lowest states are too close to rank with confidence."]}, "run_times": {"this_property": ["r²SCAN relaxation in a fixed cell, 8 runs (8 atoms, 784 k-points, spin-polarised): from 38 s (2 steps) to 79 s (4 steps) on 16 vCPUs, summing to 7.5 min."]}}